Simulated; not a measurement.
{"series": "Knocking atoms off β-Si₃N₄(10-10) with 4.5 NH₂ and 4.5 NH per nm², along the normal", "what_changes": "the kicked atoms", "about": "These values are gathered from the members' own records, and the series may have further members that aren't given here. A pair of members is compared in the methods that have both. The methods disagree on it if two put it in opposite orders, each by more than any stated margin, and it's otherwise too close to tell if one is within that margin. Signs are counted likewise. A percentage is null where the mean size is within the margin. Agreement between methods doesn't show that they're right.", "quantities": [{"quantity": "the least kick that takes it off, in eV", "methods_and_checks": ["Molecular dynamics in r²SCAN in VASP, on few k-points, with each threshold found to within 3%. Where surfaces are compared, each has one site, chosen for its few bonds to the host, and beside a foreign atom if any is. It needn't be the easiest site. A group's atoms all get the same velocity, and the threshold for a recoil of just one of them could be quite different. A sample was searched again in other functionals. Three thresholds in r²SCAN were checked against electron-beam damage. A threshold's largest part is the energy to free an atom, which was checked by 24 elements' cohesive energies, without zero-point or spin–orbit terms. In r²SCAN those are a mean of 0.36 eV (6%) off, and the differences between elements 0.51 eV (25%), of which 94% have the right sign. The three thresholds meet the marks that were set beforehand, and those differences miss theirs, of 20%. Neither check has a surface of this sort, so it's unchecked."], "members": [{"member": "H from atom 114, with 1 bond to N", "r²SCAN": 5.38}, {"member": "N from atom 66, with 3 bonds to Si", "note": "Its own record lists doubts.", "r²SCAN": 17.2}, {"member": "NH₂ from atom 102, with 1 bond to Si", "r²SCAN": 5.22}, {"member": "Si(NH₂) from atom 78, with 3 bonds to N", "r²SCAN": 18.0}]}, {"quantity": "the frozen removal energy, in eV", "methods_and_checks": ["In VASP, on few k-points. The energy to take the kicked atoms far away with every atom frozen, theirs and the slab's, as single points on the r²SCAN structure. The slab and the free atoms are each neutral, and each the lowest that a few starting spins led to. The other methods start from r²SCAN's electronic states, and only rVV10 has long-range dispersion. Nothing relaxes, so it's more than a desorption energy. It can't be measured."], "members": [{"member": "H from atom 114, with 1 bond to N", "r²SCAN": 4.8, "r²SCAN+rVV10": 4.82, "PBEsol": 5.04, "RPBE": 4.66, "HSE06": 4.88}, {"member": "N from atom 66, with 3 bonds to Si", "note": "Its own record lists doubts.", "r²SCAN": 11.14, "r²SCAN+rVV10": 11.23, "PBEsol": 11.41, "RPBE": 10.47, "HSE06": 11.2}, {"member": "NH₂ from atom 102, with 1 bond to Si", "r²SCAN": 4.68, "r²SCAN+rVV10": 4.79, "PBEsol": 5.08, "RPBE": 4.27, "HSE06": 4.74}, {"member": "Si(NH₂) from atom 78, with 3 bonds to N", "r²SCAN": 12.62, "r²SCAN+rVV10": 12.9, "PBEsol": 12.9, "RPBE": 11.22, "HSE06": 12.78}], "agreement": {"margin": 0.1, "all methods": {"on_each_member's_sign": {"agree": 4, "disagree": 0}, "on_each_pair's_order": {"agree": 5, "disagree": 0, "too_close_to_tell": 1}}, "r²SCAN+rVV10 against r²SCAN": {"on_each_member's_sign": {"agree": 4, "disagree": 0}, "on_each_pair's_order": {"agree": 5, "disagree": 0, "too_close_to_tell": 1}, "mean_difference": 0.125, "mean_absolute_difference_as_percent_of_the_mean_size": 1.5, "mean_absolute_difference_in_changes_between_members_as_percent_of_their_mean_size": 2.7}, "PBEsol against r²SCAN": {"on_each_member's_sign": {"agree": 4, "disagree": 0}, "on_each_pair's_order": {"agree": 5, "disagree": 0, "too_close_to_tell": 1}, "mean_difference": 0.298, "mean_absolute_difference_as_percent_of_the_mean_size": 3.6, "mean_absolute_difference_in_changes_between_members_as_percent_of_their_mean_size": 1.6}, "RPBE against r²SCAN": {"on_each_member's_sign": {"agree": 4, "disagree": 0}, "on_each_pair's_order": {"agree": 6, "disagree": 0}, "mean_difference": -0.655, "mean_absolute_difference_as_percent_of_the_mean_size": 7.9, "mean_absolute_difference_in_changes_between_members_as_percent_of_their_mean_size": 13.4}, "HSE06 against r²SCAN": {"on_each_member's_sign": {"agree": 4, "disagree": 0}, "on_each_pair's_order": {"agree": 6, "disagree": 0}, "mean_difference": 0.09, "mean_absolute_difference_as_percent_of_the_mean_size": 1.1, "mean_absolute_difference_in_changes_between_members_as_percent_of_their_mean_size": 1.1}}}]}